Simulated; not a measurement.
{"formula": "Mg5Ag", "space_group": "Cm", "property": "orbital make-up of the electronic states", "method": {"name": "r²SCAN, with Löwdin's projections of the states", "program": "our DFT code", "known_error": "In our tests on 61 crystals, our DFT code and VASP agreed within 0.05 eV on a centre and 1 point on a share nine times in ten, but another choice of orbitals often changes a share by 10 to 60% of itself, and typically moves a centre by 0.1 eV, or by 0.3 for an early metal's d and 0.7 for a metal's p."}, "notes": ["Our DFT code projects the states on free atoms' orbitals, made orthogonal by Löwdin's method, and our own script averages over energy, so counts and shares are approximate.", "A shell's centre is the mean energy of the middle 80% of its filled states, over all its element's atoms, and its marks are the means around their 10% and 90% points. Its count includes its share of the bonds, so a formally empty shell has one too.", "Energies are from the Fermi level, and states are counted down to −12 eV. A shell may have gaps between its marks, so its centre is a mean and needn't be a level. Weight in a distant band can pull a mark far out, and the centre too.", "Densities of states are of both spins, and are converged to about 5%, except beside narrow peaks and in dips. Those at the Fermi level are averaged over about 0.1 eV, so beside a steep edge they take in its tail."], "caution": "Some of these results are doubtful; see the notes after them.", "values": {"filled_shells": {"Ag 4d": {"electrons_per_atom": 9.9, "centre_eV": -5.31, "lower_mark_eV": -5.7, "upper_mark_eV": -4.6}}, "states_at_the_fermi_level_per_eV_per_atom": 0.3, "mean_states_per_eV_per_atom_in_ranges_from_the_fermi_level": {"−1.5 to 0 eV": 0.36, "−0.3 to 0 eV": 0.32, "0 to 0.3 eV": 0.29, "0 to 1.5 eV": 0.36}, "shares_at_the_fermi_level_percent": {"Ag 4d": 1, "the rest": 99}, "states_at_the_fermi_level_per_eV_per_atom_of_its_element": {"Ag 4d": 0.023}}, "structure": {"cell": {"a": 11.268, "b": 3.171, "c": 7.277, "beta": 105.5}, "sites": [["Mg", "2a", 0, 0, 0], ["Mg", "2a", 0.0323, 0, 0.6063], ["Mg", "2a", 0.3107, 0, 0.6881], ["Mg", "2a", 0.3609, 0, 0.2439], ["Mg", "2a", 0.6531, 0, 0.3377], ["Ag", "2a", 0.703, 0, 0.9384]], "relaxed_in": "r²SCAN", "starting_structure": "a calculated one from the Alexandria database"}, "ground_state": {"method": "r²SCAN", "program": "our DFT code", "energy_above_hull_meV_per_atom": 39, "magnetic_order": "none"}, "notes_on_the_results": {"notes": ["Within 1.5 eV of the Fermi level the density of states, per eV and atom and averaged over about 0.1 eV, is highest (0.43) at +1.30 eV. Within 1.5 eV of the Fermi level it is lowest (0.28) at +0.20 eV.", "The rest of the states lies in shells that aren't named, such as most elements' outer s, or in no orbital, as between the atoms. At the Fermi level it is so large that the named shells are a poor description. Most metals' empty p shells aren't projected on, so their neighbours' counts and shares take in part of that weight.", "The remaining notes are on the crystal's structure and ground state.", "Another structure of this formula, one from the Materials Project in space group P-62m, lies 8 meV per atom below the crystal."]}, "run_times": {"this_property": ["Our DFT code, r²SCAN single point with density of states (6 atoms, 720 k-points, 4,840-point k-mesh for the density of states): 37 s on 16 vCPUs (AMD EPYC)."]}}